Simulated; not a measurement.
{"series": "HfO2 with n Y on cation sites and n Ta on cation sites, in a cell of 32 formula units, stress-free", "what_changes": "the number n", "about": "These values are gathered from the members' own records, and the series may have further members that aren't given here. A pair of members is compared in the methods that have both. The methods disagree on it if two put it in opposite orders, each by more than any stated margin, and it's otherwise too close to tell if one is within that margin. Signs are counted likewise. A percentage is null where the mean size is within the margin. Agreement between methods doesn't show that they're right.", "quantities": [{"quantity": "the monoclinic (P2₁/c) phase's energy over the polar phase's, in meV per formula unit", "methods_and_checks": ["DFT, from structures that the learned potential PET-MAD proposed. Each semilocal functional has its own relaxations, and any other method is a single point on those of r²SCAN+rVV10. The nearest checks against measurements follow, for r²SCAN+rVV10. The tetragonal phase's energy over the monoclinic's at 0 K, against the heats of that change in hot HfO2 and ZrO2: 28% too high on 2 values (mark 30%); the change is 98% off. This missed our marks. Whether the dopants with which one lab found a high remanent polarisation (Y, La, Sr, Ba, Nd, Sm and Er) favour polar over monoclinic HfO2, at 6.25%, more than those with a low one (Al, Ga, In, Mg, Co and Ni): 42 of 42 pairs go the right way. This met our marks. The order within either group wasn't tested. Which way HfO2's phases move with more Y, Sr, Ba, Mg or Ce, against experiment: 5 of 6 go the right way. This met our marks. The wrong one is Mg's."], "members": [{"member": "n = 0 (Hf32O64)", "r²SCAN+rVV10": -44.2, "r²SCAN": -61.7, "LDA": -49.6, "HSE06": -69.3, "RPA@r²SCAN": -45.1}, {"member": "n = 1 (Hf30YTaO64)", "r²SCAN+rVV10": -40.7, "r²SCAN": -57.8, "PBEsol": -57.5, "LDA": -46.4, "HSE06": -65.6}, {"member": "n = 2 (Hf28Y2Ta2O64)", "r²SCAN+rVV10": -36.8, "r²SCAN": -53.9, "PBEsol": -53.7, "LDA": -42.3, "HSE06": -62.1}, {"member": "n = 4 (Hf24Y4Ta4O64)", "r²SCAN": -40.9, "PBEsol": -42.4, "HSE06": -48.8}]}, {"quantity": "the tetragonal (P4₂/nmc) phase's energy over the polar phase's, in meV per formula unit", "methods_and_checks": ["DFT, from structures that the learned potential PET-MAD proposed. Each semilocal functional has its own relaxations, and any other method is a single point on those of r²SCAN+rVV10. The nearest checks against measurements follow, for r²SCAN+rVV10. The tetragonal phase's energy over the monoclinic's at 0 K, against the heats of that change in hot HfO2 and ZrO2: 28% too high on 2 values (mark 30%); the change is 98% off. This missed our marks. Whether the dopants with which one lab found a high remanent polarisation (Y, La, Sr, Ba, Nd, Sm and Er) favour polar over monoclinic HfO2, at 6.25%, more than those with a low one (Al, Ga, In, Mg, Co and Ni): 42 of 42 pairs go the right way. This met our marks. The order within either group wasn't tested. Which way HfO2's phases move with more Y, Sr, Ba, Mg or Ce, against experiment: 5 of 6 go the right way. This met our marks. The wrong one is Mg's."], "members": [{"member": "n = 0 (Hf32O64)", "r²SCAN+rVV10": 81.3, "r²SCAN": 82.7, "PBEsol": 75.3, "LDA": 68.3, "HSE06": 77.2, "RPA@r²SCAN": 74.4}, {"member": "n = 1 (Hf30YTaO64)", "note": "Its own record lists a doubt. Of the Hf and Zr that could have eight bonds in the tetragonal cell, fewer keep them in r²SCAN (67%) than in r²SCAN+rVV10 (100%). So that cell has distorted there, and part of the difference between the functionals is one of structure.", "r²SCAN+rVV10": 72.4, "PBEsol": 67.3, "HSE06": 68.1}, {"member": "n = 2 (Hf28Y2Ta2O64)", "note": "Its own record lists a doubt. The cell that is listed as tetragonal is so only on average. It has distorted with the cell's own period, and only 64% of the Hf and Zr that could have eight bonds keep them. An undistorted tetragonal phase would lie higher.", "r²SCAN+rVV10": 56.8, "r²SCAN": 55.8, "PBEsol": 53.5, "LDA": 49.1, "HSE06": 51.3}, {"member": "n = 4 (Hf24Y4Ta4O64)", "r²SCAN": 20.7, "HSE06": 17.5}]}, {"quantity": "the polar phase's gap, in eV", "methods_and_checks": ["DFT, from structures that the learned potential PET-MAD proposed. Each semilocal functional has its own relaxations, and any other method is a single point on those of r²SCAN+rVV10. The gap counts a defect's level. The nearest checks against measurements follow. The HSE06 gap, against a film of Hf0.5Zr0.5O2: 6% too high on 1 value (mark 10%). This met our marks."], "members": [{"member": "n = 0 (Hf32O64)", "r²SCAN+rVV10": 4.98, "r²SCAN": 4.98, "PBEsol": 4.38, "LDA": 4.37, "HSE06": 6.14, "G₀W₀@r²SCAN": 6.47}, {"member": "n = 1 (Hf30YTaO64)", "r²SCAN+rVV10": 4.22, "r²SCAN": 4.23, "PBEsol": 3.72, "LDA": 3.71, "HSE06": 5.36}, {"member": "n = 2 (Hf28Y2Ta2O64)", "r²SCAN+rVV10": 4.24, "r²SCAN": 4.24, "PBEsol": 3.73, "LDA": 3.73, "HSE06": 5.39}, {"member": "n = 4 (Hf24Y4Ta4O64)", "r²SCAN+rVV10": 4.1, "r²SCAN": 4.12, "PBEsol": 3.61, "LDA": 3.59, "HSE06": 5.23}], "agreement": {"margin": 0.03, "all methods": {"on_each_member's_sign": {"agree": 4, "disagree": 0}, "on_each_pair's_order": {"agree": 5, "disagree": 0, "too_close_to_tell": 1}}, "r²SCAN against r²SCAN+rVV10": {"on_each_member's_sign": {"agree": 4, "disagree": 0}, "on_each_pair's_order": {"agree": 5, "disagree": 0, "too_close_to_tell": 1}, "mean_difference": 0.0075, "mean_absolute_difference_as_percent_of_the_mean_size": 0.2, "mean_absolute_difference_in_changes_between_members_as_percent_of_their_mean_size": 2.6}, "PBEsol against r²SCAN+rVV10": {"on_each_member's_sign": {"agree": 4, "disagree": 0}, "on_each_pair's_order": {"agree": 5, "disagree": 0, "too_close_to_tell": 1}, "mean_difference": -0.525, "mean_absolute_difference_as_percent_of_the_mean_size": 12.0, "mean_absolute_difference_in_changes_between_members_as_percent_of_their_mean_size": 12.8}, "LDA against r²SCAN+rVV10": {"on_each_member's_sign": {"agree": 4, "disagree": 0}, "on_each_pair's_order": {"agree": 5, "disagree": 0, "too_close_to_tell": 1}, "mean_difference": -0.535, "mean_absolute_difference_as_percent_of_the_mean_size": 12.2, "mean_absolute_difference_in_changes_between_members_as_percent_of_their_mean_size": 11.3}, "HSE06 against r²SCAN+rVV10": {"on_each_member's_sign": {"agree": 4, "disagree": 0}, "on_each_pair's_order": {"agree": 5, "disagree": 0, "too_close_to_tell": 1}, "mean_difference": 1.15, "mean_absolute_difference_as_percent_of_the_mean_size": 26.1, "mean_absolute_difference_in_changes_between_members_as_percent_of_their_mean_size": 3.8}}}, {"quantity": "the barrier to uniform reversal by the tetragonal structure, in meV per formula unit", "methods_and_checks": ["DFT, from structures that the learned potential PET-MAD proposed. Each semilocal functional has its own relaxations, and any other method is a single point on those of r²SCAN+rVV10. A barrier is its top over the starting state, so it leaves out the larger climb from any lower structure on the way. Barriers have no measured values. The nearest checks against measurements follow, for r²SCAN+rVV10. The steepest slope of a uniform reversal's energy against its polarisation, on the route where it's least, against the coercive fields along c of (111) HfO2 films with Ce, Y or Zr: 7.7 times as large on 5 values (mark 50%). This missed our marks. Films switch by nuclei and moving walls."], "members": [{"member": "n = 0 (Hf32O64)", "r²SCAN+rVV10": 85.6, "r²SCAN": 84.6, "PBEsol": 79.8, "LDA": 78.9, "HSE06": 80.2, "RPA@r²SCAN": 83.9}, {"member": "n = 1 (Hf30YTaO64)", "r²SCAN+rVV10": 78.2, "r²SCAN": 76.4, "PBEsol": 73.5, "LDA": 71.9, "HSE06": 72.2}, {"member": "n = 2 (Hf28Y2Ta2O64)", "r²SCAN+rVV10": 69.5, "r²SCAN": 68.0, "PBEsol": 65.1, "LDA": 64.3, "HSE06": 64.5}, {"member": "n = 4 (Hf24Y4Ta4O64)", "r²SCAN+rVV10": 58.3, "r²SCAN": 54.2, "PBEsol": 55.6, "LDA": 54.9, "HSE06": 53.3}], "agreement": {"margin": 2.0, "all methods": {"on_each_member's_sign": {"agree": 4, "disagree": 0}, "on_each_pair's_order": {"agree": 6, "disagree": 0}}, "r²SCAN against r²SCAN+rVV10": {"on_each_member's_sign": {"agree": 4, "disagree": 0}, "on_each_pair's_order": {"agree": 6, "disagree": 0}, "mean_difference": -2.1, "mean_absolute_difference_as_percent_of_the_mean_size": 2.9, "mean_absolute_difference_in_changes_between_members_as_percent_of_their_mean_size": 10.6}, "PBEsol against r²SCAN+rVV10": {"on_each_member's_sign": {"agree": 4, "disagree": 0}, "on_each_pair's_order": {"agree": 6, "disagree": 0}, "mean_difference": -4.4, "mean_absolute_difference_as_percent_of_the_mean_size": 6.0, "mean_absolute_difference_in_changes_between_members_as_percent_of_their_mean_size": 10.6}, "LDA against r²SCAN+rVV10": {"on_each_member's_sign": {"agree": 4, "disagree": 0}, "on_each_pair's_order": {"agree": 6, "disagree": 0}, "mean_difference": -5.4, "mean_absolute_difference_as_percent_of_the_mean_size": 7.4, "mean_absolute_difference_in_changes_between_members_as_percent_of_their_mean_size": 12.1}, "HSE06 against r²SCAN+rVV10": {"on_each_member's_sign": {"agree": 4, "disagree": 0}, "on_each_pair's_order": {"agree": 6, "disagree": 0}, "mean_difference": -5.35, "mean_absolute_difference_as_percent_of_the_mean_size": 7.3, "mean_absolute_difference_in_changes_between_members_as_percent_of_their_mean_size": 3.8}}}, {"quantity": "the barrier to uniform reversal across the cation planes, in meV per formula unit", "methods_and_checks": ["DFT, from structures that the learned potential PET-MAD proposed. Each semilocal functional has its own relaxations, and any other method is a single point on those of r²SCAN+rVV10. A barrier is its top over the starting state, so it leaves out the larger climb from any lower structure on the way. Barriers have no measured values. The nearest checks against measurements follow, for r²SCAN+rVV10. The steepest slope of a uniform reversal's energy against its polarisation, on the route where it's least, against the coercive fields along c of (111) HfO2 films with Ce, Y or Zr: 7.7 times as large on 5 values (mark 50%). This missed our marks. Films switch by nuclei and moving walls."], "members": [{"member": "n = 0 (Hf32O64)", "r²SCAN+rVV10": 167.7, "r²SCAN": 182.0, "PBEsol": 170.5, "LDA": 166.2, "HSE06": 200.1, "RPA@r²SCAN": 180.2}, {"member": "n = 1 (Hf30YTaO64)", "r²SCAN+rVV10": 164.6, "r²SCAN": 178.3, "PBEsol": 164.8, "LDA": 160.1, "HSE06": 195.1}, {"member": "n = 2 (Hf28Y2Ta2O64)", "r²SCAN+rVV10": 160.4, "r²SCAN": 173.2, "PBEsol": 162.2, "LDA": 159.3, "HSE06": 190.8}, {"member": "n = 4 (Hf24Y4Ta4O64)", "r²SCAN+rVV10": 150.1, "r²SCAN": 161.1, "PBEsol": 151.0, "LDA": 149.5, "HSE06": 177.8}], "agreement": {"margin": 2.0, "all methods": {"on_each_member's_sign": {"agree": 4, "disagree": 0}, "on_each_pair's_order": {"agree": 5, "disagree": 0, "too_close_to_tell": 1}}, "r²SCAN against r²SCAN+rVV10": {"on_each_member's_sign": {"agree": 4, "disagree": 0}, "on_each_pair's_order": {"agree": 6, "disagree": 0}, "mean_difference": 13.0, "mean_absolute_difference_as_percent_of_the_mean_size": 8.1, "mean_absolute_difference_in_changes_between_members_as_percent_of_their_mean_size": 18.9}, "PBEsol against r²SCAN+rVV10": {"on_each_member's_sign": {"agree": 4, "disagree": 0}, "on_each_pair's_order": {"agree": 6, "disagree": 0}, "mean_difference": 1.43, "mean_absolute_difference_as_percent_of_the_mean_size": 0.9, "mean_absolute_difference_in_changes_between_members_as_percent_of_their_mean_size": 15.3}, "LDA against r²SCAN+rVV10": {"on_each_member's_sign": {"agree": 4, "disagree": 0}, "on_each_pair's_order": {"agree": 5, "disagree": 0, "too_close_to_tell": 1}, "mean_difference": -1.92, "mean_absolute_difference_as_percent_of_the_mean_size": 1.2, "mean_absolute_difference_in_changes_between_members_as_percent_of_their_mean_size": 21.2}, "HSE06 against r²SCAN+rVV10": {"on_each_member's_sign": {"agree": 4, "disagree": 0}, "on_each_pair's_order": {"agree": 6, "disagree": 0}, "mean_difference": 30.3, "mean_absolute_difference_as_percent_of_the_mean_size": 18.8, "mean_absolute_difference_in_changes_between_members_as_percent_of_their_mean_size": 24.9}}}, {"quantity": "the barrier on the lowest free path found, in meV per formula unit", "methods_and_checks": ["DFT, from structures that the learned potential PET-MAD proposed. Each semilocal functional has its own relaxations, and any other method is a single point on those of r²SCAN+rVV10. A barrier is its top over the starting state, so it leaves out the larger climb from any lower structure on the way. On a free path the rows of atoms needn't reverse in step, so its barrier depends on the cell's size. The main method is r²SCAN+rVV10. The other methods have only the saddle that is highest in the main one. Barriers have no measured values. The nearest checks against measurements follow, for r²SCAN+rVV10. The steepest slope of a uniform reversal's energy against its polarisation, on the route where it's least, against the coercive fields along c of (111) HfO2 films with Ce, Y or Zr: 7.7 times as large on 5 values (mark 50%). This missed our marks. Films switch by nuclei and moving walls."], "members": [{"member": "n = 0 (Hf32O64)", "r²SCAN+rVV10": 60.9, "r²SCAN": 65.4, "PBEsol": 60.0, "LDA": 59.7}, {"member": "n = 1 (Hf30YTaO64)", "r²SCAN+rVV10": 58.5, "r²SCAN": 62.5, "PBEsol": 57.4, "LDA": 57.5}, {"member": "n = 2 (Hf28Y2Ta2O64)", "r²SCAN+rVV10": 56.6, "PBEsol": 56.4, "LDA": 56.4}, {"member": "n = 4 (Hf24Y4Ta4O64)", "r²SCAN+rVV10": 41.3, "r²SCAN": 36.7, "PBEsol": 40.1, "LDA": 40.4, "HSE06": 34.0}]}, {"quantity": "the polarisation that reverses by the tetragonal structure, in μC/cm²", "methods_and_checks": ["DFT, from structures that the learned potential PET-MAD proposed. Each semilocal functional has its own relaxations, and any other method is a single point on those of r²SCAN+rVV10. The nearest checks against measurements follow, for r²SCAN+rVV10. The polarisation by the tetragonal route, against spontaneous ones inferred from Y-doped HfO2 films: 12% off on 3 values (mark 20%). This met our marks. That polarisation, against √3 times the remanent one of (111) HfO2 films with Ce, Y or Zr: 2.1 times as large on 5 values (mark 20%); the changes are 46% off; 2 of 2 go the right way. This missed our marks. A remanent value counts only the part of a film that is polar and switches."], "members": [{"member": "n = 0 (Hf32O64)", "r²SCAN+rVV10": 53.9, "r²SCAN": 52.2, "PBEsol": 54.4, "LDA": 56.9}, {"member": "n = 1 (Hf30YTaO64)", "r²SCAN+rVV10": 53.8, "r²SCAN": 51.7, "PBEsol": 54.1, "LDA": 56.6}, {"member": "n = 2 (Hf28Y2Ta2O64)", "r²SCAN+rVV10": 53.5, "r²SCAN": 51.4, "PBEsol": 53.8, "LDA": 56.3}, {"member": "n = 4 (Hf24Y4Ta4O64)", "r²SCAN+rVV10": 53.2, "r²SCAN": 50.8, "PBEsol": 53.5, "LDA": 56.0}], "agreement": {"margin": 0.3, "all methods": {"on_each_member's_sign": {"agree": 4, "disagree": 0}, "on_each_pair's_order": {"agree": 3, "disagree": 0, "too_close_to_tell": 3}}, "r²SCAN against r²SCAN+rVV10": {"on_each_member's_sign": {"agree": 4, "disagree": 0}, "on_each_pair's_order": {"agree": 3, "disagree": 0, "too_close_to_tell": 3}, "mean_difference": -2.07, "mean_absolute_difference_as_percent_of_the_mean_size": 3.9, "mean_absolute_difference_in_changes_between_members_as_percent_of_their_mean_size": 87.5}, "PBEsol against r²SCAN+rVV10": {"on_each_member's_sign": {"agree": 4, "disagree": 0}, "on_each_pair's_order": {"agree": 3, "disagree": 0, "too_close_to_tell": 3}, "mean_difference": 0.35, "mean_absolute_difference_as_percent_of_the_mean_size": 0.7, "mean_absolute_difference_in_changes_between_members_as_percent_of_their_mean_size": 25.0}, "LDA against r²SCAN+rVV10": {"on_each_member's_sign": {"agree": 4, "disagree": 0}, "on_each_pair's_order": {"agree": 3, "disagree": 0, "too_close_to_tell": 3}, "mean_difference": 2.85, "mean_absolute_difference_as_percent_of_the_mean_size": 5.3, "mean_absolute_difference_in_changes_between_members_as_percent_of_their_mean_size": 25.0}}}, {"quantity": "the polarisation that reverses across the cation planes, in μC/cm²", "methods_and_checks": ["DFT, from structures that the learned potential PET-MAD proposed. Each semilocal functional has its own relaxations, and any other method is a single point on those of r²SCAN+rVV10. The nearest checks against measurements follow, for r²SCAN+rVV10. The polarisation by the tetragonal route, against spontaneous ones inferred from Y-doped HfO2 films: 12% off on 3 values (mark 20%). This met our marks. That polarisation, against √3 times the remanent one of (111) HfO2 films with Ce, Y or Zr: 2.1 times as large on 5 values (mark 20%); the changes are 46% off; 2 of 2 go the right way. This missed our marks. A remanent value counts only the part of a film that is polar and switches."], "members": [{"member": "n = 0 (Hf32O64)", "r²SCAN+rVV10": 68.2, "r²SCAN": 69.3, "PBEsol": 67.7, "LDA": 67.4}, {"member": "n = 1 (Hf30YTaO64)", "r²SCAN+rVV10": 68.0, "r²SCAN": 69.4, "LDA": 67.4}, {"member": "n = 2 (Hf28Y2Ta2O64)", "r²SCAN+rVV10": 67.9, "r²SCAN": 69.4, "LDA": 67.4}, {"member": "n = 4 (Hf24Y4Ta4O64)", "r²SCAN+rVV10": 67.9, "r²SCAN": 69.6, "LDA": 67.4}]}]}